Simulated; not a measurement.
{"formula": "Ca3(BO3)2", "space_group": "R-3c", "property": "point defect", "of": {"defect": "Si on B's site"}, "method": {"name": "HSE06 supercell at one k-point, with the atoms held where r²SCAN left them after a search in PBEsol, and corrected for its size", "program": "VASP 6.6.1, with our DFT code for the band gap and the permittivities, and pydefect 0.10.1 for the correction"}, "notes": ["Charges from +1 to −1 were calculated, in a supercell of 88 atoms whose images lie 10.7 Å apart. There, at one mean-value k-point, away from Γ, VASP relaxed eight defect structures with PBEsol, and then, with r²SCAN, the best at each charge that the defect held. A relaxation stops, often at its first step in the second functional, once it is predicted to gain under 4 meV more in the first or 8 meV in the second, and that gain is counted. One that runs out of steps may have up to 50 meV left. The size correction (after Kumagai and Oba) uses a static permittivity of 9.1 to 12.4 by axis.", "Only the nearest neighbours are listed, so longer bonds may be left out.", "The remaining notes are on the crystal's structure and ground state.", "The gap in r²SCAN is typically 20 to 30% too narrow, by our tests."], "caution": "Some of these results are doubtful; see the notes after them.", "structure": {"cell": {"a": 8.624, "c": 11.773}, "sites": [["Ca", "18e", 0.3586, 0, 0.25], ["B", "12c", 0, 0, 0.1174], ["O", "36f", 0.0129, 0.1663, 0.385]], "relaxed_in": "r²SCAN", "starting_structure": "a measured one from the Crystallography Open Database"}, "values": {"host_band_gap_eV": 6.75, "stable_charges": [1, 0, -1], "transition_levels": [{"charges": "+1/0", "above_valence_band_eV": 3.57, "below_conduction_band_eV": 3.18}, {"charges": "0/-1", "above_valence_band_eV": 3.73, "below_conduction_band_eV": 3.02}]}, "ground_state": {"method": "r²SCAN", "program": "our DFT code", "energy_above_hull_meV_per_atom": 0, "magnetic_order": "none"}, "notes_on_the_results": {"notes": ["VASP then ran HSE06 on three of the defect's structures and on the perfect cell, with the atoms held. Those are the states that were stable in r²SCAN or might become so, and the hybrid hasn't tested any other charge. The valence-band top is the perfect cell's highest level, moved by r²SCAN's step from its k-point to the true top, and the gap of 6.8 eV is HSE06's by our DFT code.", "As the Fermi level rises through the gap, the defect's charge goes from +1 to 0, then −1. (+1/0) lies 3.57 eV above the valence-band top and 3.18 eV below the conduction-band bottom. (0/−1) lies 3.73 eV above the valence-band top and 3.02 eV below the conduction-band bottom.", "Counting from the valence-band top, the study from r²SCAN's energies, in the same gap, has (+1/0) at 3.43 eV; (0/−1) at 3.75 eV.", "At a charge of +1, it has 3 O at 1.56 Å, where B had 3 O at 1.38 Å. At a charge of 0, with one unpaired electron and 36% of the atoms' spin on one Si, it has 3 O at 1.62 Å, where B had 3 O at 1.38 Å, and lies 0.5 Å off the site. At a charge of −1, it has 3 O at 1.66 Å, where B had 3 O at 1.38 Å, and lies 0.6 Å off the site.", "The charge 0 is stable by only 0.08 eV, which is within this method's error, so it may not be stable at all. HSE06 often makes so wide a gap too narrow, by a few tenths of an eV or, in the widest, by over 2 eV, so levels may lie further from one edge or both than is given, and one just inside the true gap may be missed.", "The remaining notes are on the crystal's structure and ground state.", "Learned potentials relaxed some other structures of this formula and put them higher, and DFT didn't calculate them, so one may still be lower."], "on_the_method": {"known_error": "Twenty donors' levels were 0.13 eV from measured ones on average, but the eight deeper than 0.1 eV were 0.3 off and the worst 1.2."}}, "run_times": {"this_property": ["Our DFT code, r²SCAN single point (22 atoms, 50 k-points): 4 s on 4 vCPUs (AMD EPYC 9R45).", "Our DFT code, HSE06 single point with band energies (22 atoms, 3×3×3 k-mesh, bands at 1 k-point): 49 s on 16 vCPUs (AMD EPYC).", "Our DFT code, r²SCAN single point with band energies (22 atoms, 108 k-points, bands at 4 k-points): 10 s on 4 vCPUs (AMD EPYC).", "Our DFT code, r²SCAN DFPT Γ-point phonons, permittivity and Born charges with their ground state (22 atoms, 50 k-points, further k-points of its own for the field's response): 35 s on 16 vCPUs (AMD EPYC).", "pydefect, finite-size charge corrections, 9 runs: 2 to 3 s each on 4 vCPUs, summing to 24 s.", "Its runs, timed or not, include those on the perfect crystal, and the semilocal search for the defect's structures."]}}